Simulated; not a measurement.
{"formula": "NiAsP", "space_group": "P2_1/c", "property": "relaxed structure and formation energy", "method": {"name": "r²SCAN", "program": "dft", "known_error": "On compounds other than oxides and halides in our tests, it missed measured formation enthalpies by 0.06 eV per atom and volumes by 1.6% on average. Its competing phases and elements may have used any of our builds. Put on one zero, their energies agreed within 0.13 meV per atom in nine of ten, but about one magnetic run in fifty ended in another state."}, "notes": ["A learned potential took the relaxation's first steps, and DFT finished it. No distortion of lower symmetry was looked for, except any that an order of spins or orbitals brings, so the crystal may be unstable against one.", "The hull is built from a list of measured and predicted phases of these elements, in the same method. Most of those were relaxed by a learned potential and then loosely by DFT, which in a few left the potential's cell as it was.", "In our tests the cohesive energies of 22 transition metals missed by 0.4 eV per atom on average, and a compound carries its elements' errors in proportion.", "The states at the Fermi level are averaged over about 0.1 eV.", "Our list of phases has no other structure of this formula, so none was compared."], "structure": {"cell": {"a": 5.754, "b": 5.609, "c": 5.748, "beta": 104.4}, "sites": [["Ni", "4e", 0.2372, 0.01, 0.2452], ["As", "4e", 0.3482, 0.6247, 0.1518], ["P", "4e", 0.1443, 0.1264, 0.8555]], "relaxed_in": "r²SCAN", "before_relaxation": {"source": "a calculated one from the Alexandria database", "space_group": "P2_1/c", "cell": {"a": 5.794, "b": 5.642, "c": 5.787, "beta": 104.18}, "sites": [["Ni", "4e", 0.2363, 0.0104, 0.2448], ["As", "4e", 0.3487, 0.6256, 0.1517], ["P", "4e", 0.1431, 0.1288, 0.8566]]}}, "values": {"formation_energy_eV_per_atom": -0.341, "energy_above_hull_meV_per_atom": 17, "cohesive_energy_eV_per_atom": 3.98, "band_gap_eV": 0.0, "states_at_fermi_level_per_eV_per_atom": 0.29, "unenhanced_sommerfeld_coefficient_mJ_per_K2_per_mol_of_atoms": 0.68, "density_g_per_cm3": 6.08, "volume_Å3_per_atom": 14.97, "magnetic_order": "none", "dimensions_of_bonding": 3, "is_polar": false, "nearest_neighbours_Å": {"Ni–P": 2.24, "As–P": 2.33}, "neighbours": {"Ni": "3 P (1 at 2.24, 1 at 2.26 and 1 at 2.27 Å) and 3 As (1 at 2.35, 1 at 2.39 and 1 at 2.40 Å) [NiP₃As₃ octahedron, angles 81 to 99°]", "As": "1 P at 2.33 Å and 3 Ni (1 at 2.35, 1 at 2.39 and 1 at 2.40 Å)", "P": "3 Ni (1 at 2.24, 1 at 2.26 and 1 at 2.27 Å) and 1 As at 2.33 Å"}, "shortest_distances_of_other_pairs_Å": {"Ni–Ni": 3.4}, "lowest_mixture_of_other_formulas": [{"formula": "NiAs2", "space_group": "Pnnm", "share_of_atoms": 0.5, "formation_energy_eV_per_atom": -0.28, "structure_is_from": "the Materials Project"}, {"formula": "NiP2", "space_group": "Pnnm", "share_of_atoms": 0.5, "formation_energy_eV_per_atom": -0.436, "structure_is_by_analogy": true}], "energy_above_that_mixture_meV_per_atom": 17}, "notes_on_the_results": {"notes": ["Through its 3 P, Ni shares an edge with 1 Ni, and corners with 4 Ni (Ni–P–Ni 121 to 122°). That count leaves out As.", "The formation energy is relative to ferromagnetic fcc Ni, black As (not its usual form) and black P (measured enthalpies usually start from red P or else from white P, which lies higher).", "The NiP₂ in the mixture lies 20 meV per atom below a measured form, which is in space group C2/c (COD 1526196).", "The relaxed crystal is itself among the listed phases, one from Alexandria.", "No lower state came from starting with parallel spins.", "Its electrons could fill whole bands, but these overlap the next by at least 0.85 eV."]}, "run_times": {"relaxation_and_ground_state": ["The learned potential PET-OMat, first guess at the structure, which DFT may not use (12 atoms): 12 s on 4 vCPUs (AMD EPYC).", "r²SCAN single point, 2 runs (12 atoms): 12 s (48 k-points, spin-polarised) and 13 s (180 k-points, light settings) on 4 vCPUs (AMD EPYC).", "r²SCAN single point, 3 runs (12 atoms): from 9 s (180 k-points, spin-polarised, light settings) to 14 s (490 k-points) on 16 vCPUs (AMD EPYC), summing to 32 s.", "r²SCAN relaxation, 2 runs (12 atoms): 13 s (224 k-points, 6 steps) and 31 s (490 k-points, 5 steps) on 16 vCPUs (AMD EPYC).", "r²SCAN single point with band energies, 4 runs (12 atoms, 240 k-points): from 8 s (bands at 44 k-points) to 44 s (bands at 1,195 k-points) on 16 vCPUs (AMD EPYC), summing to 82 s.", "Together these used 45 vCPU-minutes."]}}